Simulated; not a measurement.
{"formula": "KMgCl3", "space_group": "P4/mbm", "property": "orbital make-up of the electronic states", "method": {"name": "r²SCAN, with Löwdin's projections of the states", "program": "our DFT code", "known_error": "In our tests on 61 crystals, our DFT code and VASP agreed within 0.05 eV on a centre and 1 point on a share nine times in ten, but another choice of orbitals often changes a share by 10 to 60% of itself, and typically moves a centre by 0.1 eV, or by 0.3 for an early metal's d and 0.7 for a metal's p."}, "notes": ["Our DFT code projects the states on free atoms' orbitals, made orthogonal by Löwdin's method, and our own script averages over energy, so counts and shares are approximate.", "A shell's centre is the mean energy of the middle 80% of its filled states, over all its element's atoms, and its marks are the means around their 10% and 90% points. Its count includes its share of the bonds, so a formally empty shell has one too.", "Energies are from the valence-band top, and states are counted down to −17 eV. A shell may have gaps between its marks, so its centre is a mean and needn't be a level. Weight in a distant band can pull a mark far out, and the centre too.", "The shares of the highest filled and the lowest empty state are means over any states that are degenerate with them. Those within 0.3 eV can differ, since a flatter band nearby can outweigh that state.", "The remaining notes are on the crystal's structure and ground state.", "The gap of a halide in r²SCAN is typically 25 to 35% too narrow, by our tests."], "caution": "Some of these results are doubtful; see the notes after them.", "values": {"filled_shells": {"K 3p": {"electrons_per_atom": 6.0, "centre_eV": -11.38, "lower_mark_eV": -11.4, "upper_mark_eV": -11.3}, "Cl 3p": {"electrons_per_atom": 5.8, "centre_eV": -1.37, "lower_mark_eV": -2.9, "upper_mark_eV": -0.4}}, "shares_within_0.3_eV_of_the_valence_band_top_percent": {"Cl 3p": 99, "the rest": 1}, "shares_within_0.3_eV_of_the_conduction_band_bottom_percent": {"Cl 3p": 4, "the rest": 96}, "shares_of_the_highest_filled_state_percent": {"Cl 3p": 100}, "shares_of_the_lowest_empty_state_percent": {"Cl 3p": 2, "the rest": 98}}, "structure": {"cell": {"a": 6.912, "c": 5.058}, "sites": [["K", "2c", 0, 0.5, 0.5], ["Mg", "2a", 0, 0, 0], ["Cl", "2b", 0, 0, 0.5], ["Cl", "4g", 0.2006, 0.7006, 0]], "relaxed_in": "r²SCAN", "starting_structure": "a calculated one from the Materials Cloud three-dimensional crystals database, as copied in the data set Massive Atomic Diversity"}, "ground_state": {"method": "r²SCAN", "program": "our DFT code", "energy_above_hull_meV_per_atom": 13, "magnetic_order": "none"}, "notes_on_the_results": {"notes": ["The highest energy at which K 3p holds most of the states is −11.25 eV, and the next band begins 6.85 eV above that.", "The rest of the states lies in shells that aren't named, such as most elements' outer s, or in no orbital, as between the atoms. At the conduction-band bottom it is so large that the named shells are a poor description. Most metals' empty p shells aren't projected on, so their neighbours' counts and shares take in part of that weight.", "The remaining notes are on the crystal's structure and ground state.", "The crystal lies 13 meV per atom above another structure of this formula, one from Alexandria in space group Pnma."]}, "run_times": {"this_property": ["Our DFT code, r²SCAN single point with density of states (10 atoms, 80 k-points, 704-point k-mesh for the density of states): 9 s on 16 vCPUs (AMD EPYC)."]}}